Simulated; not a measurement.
{"formula": "Y4SnCBi", "space_group": "Cmcm", "property": "plasma frequency and Fermi velocity", "method": {"name": "r²SCAN", "program": "The DFT code and BoltzTraP2 26.3.1", "known_error": "In our tests on 28 metals, its plasma frequencies missed the measured ones by 13% in the median and were mostly too high, most of all in the magnets Fe and FeSn, at 1.7 and 2.6 times the measured."}, "notes": ["BoltzTraP2 interpolated the bands from 688 irreducible k-points. The sums over the Fermi surface are at 300 K, without spin–orbit coupling. The plasma frequency is Drude's, unscreened. All electrons are taken to have one mean free path λ, which isn't calculated. Correlations that make electrons heavier are left out."], "values": {"plasma_frequency_eV": 2.33, "rms_fermi_velocity_1e5_m_per_s": 3.09, "resistivity_times_mean_free_path_1e-16_ohm_m2": 30.4, "lowest_plasma_frequency_eV": 2.3, "highest_plasma_frequency_eV": 2.37, "resistivity_times_mean_free_path_along_best_axis_1e-16_ohm_m2": 29.2, "resistivity_times_mean_free_path_along_worst_axis_1e-16_ohm_m2": 31.5}, "structure": {"cell": {"a": 6.814, "b": 15.904, "c": 6.82}, "sites": [["Y", "4c", 0, 0.0906, 0.25], ["Y", "4c", 0, 0.4051, 0.25], ["Y", "8d", 0.25, 0.25, 0], ["Sn", "4c", 0, 0.891, 0.25], ["C", "4c", 0, 0.2496, 0.25], ["Bi", "4c", 0, 0.6058, 0.25]], "relaxed_in": "r²SCAN", "starting_structure": "a calculated one from the Alexandria database"}, "ground_state": {"method": "r²SCAN", "program": "dft", "energy_above_hull_meV_per_atom": 42, "magnetic_order": "none"}, "notes_on_the_results": {"notes": ["The plasma frequency is 2.37 eV along c, 2.33 along b and 2.30 along a, with a root mean square of 2.33. On their own k-mesh, these sums have 0.58 states per eV and atom at the Fermi level.", "The resistivity times λ is 29.2 × 10⁻¹⁶ Ω m² along b, 30.5 along c and 31.5 along a, with a harmonic mean of 30.4."]}, "run_times": {"this_property": ["r²SCAN single point with band energies, 7 runs (14 atoms, 144 k-points): from 13 s (bands at 268 k-points) to 54 s (bands at 320 k-points) on 16 vCPUs, summing to 4.4 min.", "BoltzTraP2, band interpolation and Boltzmann transport, 4 runs (14 atoms, 9 bands): from 2 s (115 irreducible k-points) to 7 s (688 irreducible k-points) on 4 vCPUs (AMD EPYC), summing to 15 s.", "Together these used 71 vCPU-minutes."]}}